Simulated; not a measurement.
{"formula": "W2Ga2Al7", "space_group": "C2/m", "property": "plasma frequency and Fermi velocity", "method": {"name": "r²SCAN", "program": "The DFT code and BoltzTraP2 26.3.1", "known_error": "In our tests on 28 metals, its plasma frequencies missed the measured ones by 13% in the median and were mostly too high, most of all in the magnets Fe and FeSn, at 1.7 and 2.6 times the measured."}, "notes": ["BoltzTraP2 interpolated the bands from 327 irreducible k-points. The sums over the Fermi surface are at 300 K, without spin–orbit coupling. The plasma frequency is Drude's, unscreened. All electrons are taken to have one mean free path λ, which isn't calculated. Correlations that make electrons heavier are left out."], "values": {"plasma_frequency_eV": 3.4, "rms_fermi_velocity_1e5_m_per_s": 5.03, "resistivity_times_mean_free_path_1e-16_ohm_m2": 23.4, "lowest_plasma_frequency_eV": 2.36, "highest_plasma_frequency_eV": 3.98, "resistivity_times_mean_free_path_along_best_axis_1e-16_ohm_m2": 18.7, "resistivity_times_mean_free_path_along_worst_axis_1e-16_ohm_m2": 37.7}, "structure": {"cell": {"a": 7.051, "b": 8.144, "c": 6.551, "beta": 110.55}, "sites": [["W", "4i", 0.3895, 0, 0.6979], ["Ga", "4g", 0, 0.2641, 0], ["Al", "2c", 0, 0, 0.5], ["Al", "4i", 0.2107, 0, 0.9859], ["Al", "8j", 0.1906, 0.3038, 0.6588]], "relaxed_in": "r²SCAN", "starting_structure": "a calculated one from the Alexandria database"}, "ground_state": {"method": "r²SCAN", "program": "dft", "energy_above_hull_meV_per_atom": 104, "magnetic_order": "none"}, "notes_on_the_results": {"notes": ["The plasma frequency is 3.98 eV at 10° from [101], 3.64 along b and 2.36 at 15° from [10−1], with a root mean square of 3.40. On their own k-mesh, these sums have 0.28 states per eV and atom at the Fermi level.", "The resistivity times λ is 18.7 × 10⁻¹⁶ Ω m² at 7° from [101], 20.8 along b and 37.7 at 11° from [10−1], with a harmonic mean of 23.4."]}, "run_times": {"this_property": ["r²SCAN single point with band energies, 3 runs (11 atoms, 294 k-points): from 5 s (bands at 130 k-points) to 13 s (bands at 320 k-points) on 16 vCPUs, summing to 31 s.", "BoltzTraP2, band interpolation and Boltzmann transport, 2 runs (11 atoms, 5 bands): 4 s (130 irreducible k-points) and 4 s (327 irreducible k-points) on 4 vCPUs (AMD EPYC).", "Together these used 8.8 vCPU-minutes."]}}